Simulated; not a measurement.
{"formula": "SrBi2O4", "space_group": "C2/m", "property": "relaxed structure and formation energy", "method": {"name": "r²SCAN+rVV10", "program": "dft", "known_error": "On layered crystals in our tests, it missed measured formation enthalpies by 0.08 eV per atom and volumes by 1.9% on average. Its competing phases and elements may have used one too. Put on one zero, their energies agreed within 0.13 meV per atom in nine of ten, but about one magnetic run in fifty ended in another state."}, "notes": ["A learned potential took the relaxation's first steps, and DFT finished it. No distortion of lower symmetry was looked for, except any that an order of spins or orbitals brings, so the crystal may be unstable against one.", "The values with spin–orbit coupling rest on a further run, with no atom moved. All the others leave it out. In our tests on four compounds of Pb, formation energies lay 0.12 eV per atom below measured enthalpies on average without the coupling, and 0.03 below with it.", "The hull is built from a list of measured and predicted phases of these elements, in the same method. Most of those were relaxed by a learned potential and then loosely by DFT, which in a few left the potential's cell as it was.", "Without spin–orbit coupling, which lowers free atoms of Tl, Pb, Bi and Po, the cohesive energy is too high.", "A label such as Bi1 counts that element's sites, in the structure's order.", "The formation energy is relative to fcc Sr (ferromagnetic in r²SCAN+rVV10, unlike the real metal; the moments lower that metal by about 8 meV per Sr atom), rhombohedral Bi and O₂ molecules.", "Our list of phases has no other structure of this formula, so none was compared.", "Without spin–orbit coupling, a wide gap in r²SCAN+rVV10 of an oxide of Bi is typically within about 10% of the measured edge of absorption.", "With spin–orbit coupling a gap in r²SCAN+rVV10 is usually too narrow, so it needn't be nearer the real one than the gap without."], "values": {"formation_energy_eV_per_atom": -1.904, "energy_above_hull_meV_per_atom": 0, "cohesive_energy_eV_per_atom": 4.54, "band_gap_eV": 3.07, "gap_is_direct": false, "least_direct_gap_eV": 3.17, "density_g_per_cm3": 7.61, "volume_Å3_per_atom": 17.76, "magnetic_order": "none", "formation_energy_with_spin_orbit_eV_per_atom": -1.799, "band_gap_with_spin_orbit_eV": 2.9, "least_direct_gap_with_spin_orbit_eV": 3.01, "dimensions_of_bonding": 2, "is_polar": false, "nearest_neighbours_Å": {"Bi–O": 2.01, "Sr–O": 2.49}, "neighbours": {"Sr": "7 O at 2.49 to 2.78 Å", "Bi1 and Bi2": "4 O at 2.01 to 2.28 Å [BiO₄, all to one side, with angles of 72 to 144°]", "O1": "3 Bi (1 at 2.17 and 2 at 2.28 Å) and 1 Sr at 2.78 Å", "O2 and O3": "1 Bi at 2.01 to 2.04 Å and 3 Sr at 2.49 to 2.68 Å", "O4": "3 Bi (1 at 2.14 and 2 at 2.28 Å)"}, "shortest_distances_of_other_pairs_Å": {"Bi–Bi": 3.57, "Sr–Bi": 3.6, "Sr–Sr": 3.61}, "lowest_mixture_of_other_formulas": [{"formula": "Sr2Bi2O5", "space_group": "Pnma", "share_of_atoms": 0.643, "formation_energy_eV_per_atom": -2.176, "structure_is_from": "the Materials Project"}, {"formula": "Bi2O3", "space_group": "P2_1/c", "share_of_atoms": 0.357, "formation_energy_eV_per_atom": -1.346, "structure_is_from": "the Materials Project"}], "energy_above_that_mixture_meV_per_atom": -24}, "measured": ["Measured: density 7.392 g/cm³ (from XRD lattice parameters)."], "structure": {"cell": {"a": 19.22, "b": 4.328, "c": 5.991, "beta": 93.55}, "sites": [["Sr", "4i", 0.2349, 0, 0.2605], ["Bi", "4i", 0.101, 0, 0.8121], ["Bi", "4i", 0.4248, 0, 0.7258], ["O", "4i", 0.0914, 0, 0.1713], ["O", "4i", 0.2056, 0, 0.8501], ["O", "4i", 0.3267, 0, 0.5764], ["O", "4i", 0.4057, 0, 0.0739]], "relaxed_in": "r²SCAN+rVV10", "before_relaxation": {"source": "a calculated one from the Materials Project", "space_group": "C2/m", "cell": {"a": 19.576, "b": 4.339, "c": 6.209, "beta": 95.59}, "sites": [["Sr", "4i", 0.2384, 0, 0.2564], ["Bi", "4i", 0.0976, 0, 0.826], ["Bi", "4i", 0.4203, 0, 0.7253], ["O", "4i", 0.0933, 0, 0.1737], ["O", "4i", 0.2017, 0, 0.8577], ["O", "4i", 0.3204, 0, 0.5926], ["O", "4i", 0.4099, 0, 0.0678]]}}, "notes_on_the_results": {"notes": ["Through its 7 O, Sr shares edges with 6 Sr and 3 Bi, and corners with 3 Bi. Through its 4 O, Bi1 shares edges with 1 Sr and 2 Bi, and corners with 2 Sr and 2 Bi (Bi–O–Bi 144°). Through its 4 O, Bi2 shares edges with 2 Sr and 2 Bi, and corners with 1 Sr and 2 Bi (Bi–O–Bi 144°).", "The strongest bonds, judged by their lengths, form layers, and the shortest contact between those is Bi–O at 3.40 Å.", "No moments survive from a start with parallel spins.", "The band gap is indirect, from Γ to a point near k = (0.02, 0.32, 0.49). The least direct gap lies at a point near k = (0.05, 0.33, 0.5). Here k is in the reciprocal axes of the conventional cell."]}, "run_times": {"relaxation_and_ground_state": ["r²SCAN+rVV10 single point, 2 runs (14 atoms): 8 s (25 k-points) and 31 s (36 k-points, spin-polarised) on 4 vCPUs.", "r²SCAN+rVV10 relaxation, 2 runs (14 atoms): 8 s (160 k-points, 2 steps) and 9 s (36 k-points, 10 steps) on 16 vCPUs (AMD EPYC).", "r²SCAN+rVV10 single point with band energies, 2 runs (14 atoms, 36 k-points): 5 s (bands at 32 k-points) and 10 s (bands at 94 k-points) on 16 vCPUs (AMD EPYC).", "r²SCAN+rVV10 single point with band energies (14 atoms, 36 k-points, bands at 30 k-points): 13 s on 4 vCPUs (AMD EPYC).", "r²SCAN+rVV10+SOC single point with band energies, 2 runs (14 atoms, 25 k-points): 8 s (with a search for the band edges over many further k-points) and 10 s (bands at 13 k-points) on 16 vCPUs (AMD EPYC).", "Together these used 17 vCPU-minutes."]}}